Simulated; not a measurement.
{"formula": "Li2Pb2NpO6", "space_group": "P-3", "property": "relaxed structure and formation energy", "method": {"name": "r²SCAN+rVV10", "program": "dft", "known_error": "On compounds of Pa to Cm in our tests, with or without rVV10, it missed over 50 measured formation enthalpies by 0.07 to 0.08 eV per atom and 147 volumes by 2.2% on average."}, "notes": ["A learned potential took the relaxation's first steps, and DFT finished it. No distortion of lower symmetry was looked for, except any that an order of spins or orbitals brings, so the crystal may be unstable against one.", "The values with spin–orbit coupling rest on a further run, with no atom moved and the spins started along c. All the others leave it out. With Pa to Cm we haven't tested the coupling's effect on the formation energy against measurement, and it can differ much between functionals and between programs.", "The hull is built from a list of measured and predicted phases of these elements, in the same method. Most of those were relaxed by a learned potential and then loosely by DFT, which in a few left the potential's cell as it was.", "In our tests the cohesive energies of Th to Cm missed by up to 1 eV per atom.", "Without spin–orbit coupling, which lowers free atoms of Tl, Pb, Bi and Po, the cohesive energy is too high.", "The formation energy is relative to bcc Li, fcc Pb, α-Np and O₂ molecules.", "Our list of phases has no other structure of this formula, so none was compared.", "A partly filled 5f shell has several states in r²SCAN, and a calculation can end in one that is up to 0.1 eV per atom above the lowest, with another gap and another ranking of the magnetic orders.", "The moments on neptunium are the spins alone, without the orbital moment, which opposes the spin and is usually as large or larger. The real moments on neptunium, and their order, may be quite different, or they may vanish.", "Neptunium has no stable isotope, so this crystal is radioactive.", "With spin–orbit coupling a gap in r²SCAN+rVV10 is usually too narrow, so it needn't be nearer the real one than the gap without.", "r²SCAN+rVV10 can choose the wrong magnetic order, or give one to a crystal that really has none."], "caution": "Some of these results are doubtful; see the notes after them.", "values": {"formation_energy_eV_per_atom": -2.179, "energy_above_hull_meV_per_atom": 63, "cohesive_energy_eV_per_atom": 5.04, "band_gap_eV": 1.98, "gap_is_direct": true, "least_direct_gap_eV": 1.98, "density_g_per_cm3": 7.28, "volume_Å3_per_atom": 15.78, "magnetic_order": "ferromagnetic", "kind_of_order_is_decided_in_this_method": false, "net_moment_μB_per_formula_unit": 1.0, "formation_energy_with_spin_orbit_eV_per_atom": -2.163, "band_gap_with_spin_orbit_eV": 1.8, "dimensions_of_bonding": 2, "is_polar": false, "nearest_neighbours_Å": {"Li–O": 1.95, "Np–O": 2.06, "Pb–O": 2.21}, "neighbours": {"Li": "6 O (3 at 1.95 and 3 at 2.50 Å) [LiO₆ octahedron, uneven bonds, angles 76 to 112°]", "Pb": "3 O at 2.21 Å [PbO₃ trigonal pyramid]", "Np": "6 O at 2.06 Å [NpO₆ octahedron]", "O": "2 Li at 1.95 and 2.50 Å, 1 Np at 2.06 Å and 1 Pb at 2.21 Å"}, "shortest_distances_of_other_pairs_Å": {"Li–Pb": 3.07, "Li–Np": 3.15, "Li–Li": 3.32, "Pb–Pb": 3.72, "Pb–Np": 3.95}, "lowest_mixture_of_other_formulas": [{"formula": "Li4NpO5", "space_group": "I4/m", "share_of_atoms": 0.455, "formation_energy_eV_per_atom": -2.648, "structure_is_from": "the Materials Project"}, {"formula": "PbO", "space_group": "P4/nmm", "share_of_atoms": 0.273, "formation_energy_eV_per_atom": -1.271, "structure_is_from": "the Materials Project"}, {"formula": "PbNpO4", "space_group": "Pbcm", "share_of_atoms": 0.273, "formation_energy_eV_per_atom": -2.535, "structure_is_by_analogy": true}], "energy_above_that_mixture_meV_per_atom": 63}, "structure": {"cell": {"a": 5.352, "c": 6.996}, "sites": [["Li", "2d", "1/3", "2/3", 0.0861], ["Pb", "2d", "1/3", "2/3", 0.6476], ["Np", "1a", 0, 0, 0], ["O", "6g", 0.012, 0.3259, 0.8353]], "relaxed_in": "r²SCAN+rVV10", "before_relaxation": {"source": "a calculated one from the Alexandria database", "space_group": "P-3", "cell": {"a": 5.447, "c": 7.718}, "sites": [["Li", "2d", "1/3", "2/3", 0.0817], ["Pb", "2d", "1/3", "2/3", 0.6794], ["Np", "1a", 0, 0, 0], ["O", "6g", 0.014, 0.3235, 0.8492]]}}, "notes_on_the_results": {"notes": ["Another state ties with parallel spins, which are shown by convention.", "The lowest orders that were compared lie within 1 meV per magnetic atom of each other, so in this method the crystal would order only below about 10 K, if at all, unless other pairs of spins couple more strongly.", "Through its 6 O, Li shares a face with 1 Pb, edges with 3 Li and 3 Np, and corners with 3 Pb. Through its 3 O, Pb shares a face with 1 Li, and corners with 3 Li and 3 Np. Through its 6 O, Np shares edges with 6 Li, and corners with 6 Pb.", "The strongest bonds, judged by their lengths, form layers, and the shortest contact between those is Pb–Pb at 3.72 Å.", "The magnetic order is undecided, since the lowest states are too close to rank with confidence.", "The gap depends on the order: in r²SCAN+rVV10 and on the same k-points, another state, with opposed spins and no net moment, has a gap that is 0.06 eV wider.", "The band gap is direct, at a point near k = (0.66, −0.33, 0.25). Both edges of the gap belong to the majority spin. The valence bands are as high at Γ, to within 0.01 eV. r²SCAN puts the filled 5f levels of neptunium too high and the empty ones too low, so the real gap may be much wider than r²SCAN's, as it was by 1.5 to 2 eV in our tests of three dioxides. Here k is in the reciprocal axes of the conventional cell."]}, "run_times": {"relaxation_and_ground_state": ["The learned potential PET-OMat, first guess at the structure, which DFT may not use (11 atoms): 10 s on 4 vCPUs (AMD EPYC).", "r²SCAN+rVV10 single point, 6 runs (11 atoms): from 14 s (36 k-points, light settings) to 45 s (48 k-points, spin-polarised) on 4 vCPUs (Intel Xeon), summing to 2.4 min.", "r²SCAN+rVV10 single point, 17 runs (spin-polarised): from 7 s (22 atoms, 18 k-points, light settings) to 47 s (22 atoms, 72 k-points, light settings) on 16 vCPUs, summing to 5.5 min.", "r²SCAN+rVV10 relaxation, 6 runs (spin-polarised): from 14 s (11 atoms, 294 k-points, 2 steps) to 2.6 min (22 atoms, 36 k-points, 12 steps) on 16 vCPUs, summing to 5.5 min.", "r²SCAN+rVV10 single point with band energies, 4 runs (11 atoms, 294 k-points, spin-polarised): from 14 s (bands at 70 k-points) to 36 s (bands at 42 k-points) on 16 vCPUs, summing to 97 s.", "r²SCAN+rVV10 single point with band energies (11 atoms, 36 k-points, bands at 14 k-points, spin-polarised): 61 s on 4 vCPUs (Intel Xeon).", "r²SCAN+rVV10+SOC single point with band energies, 2 runs (11 atoms, 36 k-points): 18 s (bands at 14 k-points) and 2.7 min (with a search for the band edges over many further k-points) on 16 vCPUs.", "Together these used 4.4 vCPU-hours."]}}